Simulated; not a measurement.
{"material": "amorphous Zn₆₁Sn₃₉ oxide", "family": "amorphous oxide semiconductors", "design": {"base": "Sn", "second": "Zn", "second_percent": 61, "third": null, "third_percent": 0, "fourth": null, "fourth_percent": 0}, "nominal_atomic_percent": {"O": 58.16, "Sn": 16.32, "Zn": 25.52}, "method": "One cell of this glass, which learned potentials quenched from the melt and DFT then relaxed. One cell's values scatter about the glass's. Springs kept the hot anions from pairing. So fast a quench leaves more disorder than a real glass has, and the composition may really crystallise or unmix. VASP then calculated the cells in r²SCAN+rVV10 at one k-point, without spin. A cell counts as relaxed if no force is over 0.15 eV/Å. A learned potential proposes how the ions follow a strain or a field, and directions in which it slides are pinned. That can leave one cell's modulus a fifth too high. The moduli are Voigt's averages, an upper bound. Neighbours are counted within 1.32 times the cation's usual distance to its three nearest anions, and their means are over the cations. The mean bond length averages each kind of bond's median. The formation energy is from the elements' crystals and molecules, whose runs had their own cutoff and k-meshes, with no correction. The electrons' responses are plain r²SCAN's. ε∞ is from our DFT code, by perturbation theory on a 3×3×3 mesh, with the cells as VASP had relaxed them. The ions' part of κ is VASP's, with Born charges from a finite field at one k-point. The spectrum is VASP's, of independent electrons on a 3×3×3 mesh, with the empty bands raised by HSE06's shift. Tauc's line is fitted where α is 30,000 to 200,000 per cm, and no gap is given where it ends well below the cells' lowest transitions. The index is at 633 nm, from our DFT code's ε∞, with that spectrum's dispersion.", "check_against_measurements": {"summary": "Against measurements on dense films and bulk glasses of oxides and oxynitrides, this method's mean error, and its root-mean-square error in a change, were: density 1% low and 5% (45 cases); Young's modulus 18% low and 21% (29 cases); index 1% high and 3% (34 cases); dielectric constant κ 3% low and 37% (76 cases); Tauc gap 13% low and 23% (31 cases, and 1 with no value). Over amorphous materials of all sorts, they were 1% high and 2% for 50 bond lengths, and 1% high and 13% for 53 coordination numbers. No formation energy or thermal conductivity was compared. Those cases had ε∞ from VASP's finite field at one k-point, so the index and κ with our DFT code's ε∞ haven't been compared with measurements.", "properties": {"density": {"bar": "met", "least_change_taken_as_resolved": "12%"}, "Young's modulus": {"bar": "missed, with an error in a change of 21% (23% among films), against a bar of 11% and 64% for predicting no change", "least_change_taken_as_resolved": "26%"}, "refractive index": {"bar": "missed, with an error in a change of 4.1% among films, against a bar of 3.5% and 19% for predicting no change", "least_change_taken_as_resolved": "7%"}, "dielectric constant κ": {"bar": "missed, with an error in a change of 37% (45% among films), against a bar of 15% and 90% for predicting no change", "least_change_taken_as_resolved": "57%"}, "mean bond length": {"bar": "missed, with an error in a change of 2.7% among films, against a bar of 2% and 22% for predicting no change", "least_change_taken_as_resolved": "4%"}, "mean coordination number": {"bar": "missed, with an error in a change of 13% (15% among films), against a bar of 10% and 69% for predicting no change", "least_change_taken_as_resolved": "17%"}}}, "atoms_in_the_cell": {"O": 57, "Sn": 16, "Zn": 25}, "density_g_per_cm3": 6.199, "youngs_modulus_gpa": 122.325, "mean_coordination": 4.902, "mean_bond_length_angstrom": 2.024, "formation_energy_ev_per_atom": -1.685, "static_dielectric_constant": 14.372, "refractive_index": 2.125, "bulk_modulus_gpa": 124.962, "shear_modulus_gpa": 45.751, "electronic_dielectric_constant": 4.284, "hse06_gap_between_levels_at_gamma_ev": 2.489, "failures": [], "structure_from_the_learned_potential": {"cubic_cell_side_angstrom": 10.636, "positions_angstrom": {"O": [[6.906, 5.802, 5.345], [10.555, 9.36, 4.489], [6.649, 10.001, 8.944], [8.695, 4.213, 3.074], [3.682, 1.972, 6.235], [6.566, 2.307, 7.726], [8.943, 3.744, 6.85], [3.532, 5.345, 2.514], [9.433, 2.137, 4.303], [7.945, 8.486, 4.982], [5.366, 3.346, 10.343], [2.723, 2.609, 1.468], [2.174, 5.034, 10.615], [1.121, 9.126, 9.067], [9.848, 6.269, 4.978], [0.897, 1.363, 6.841], [1.352, 10.007, 1.78], [6.794, 0.607, 3.927], [3.328, 6.599, 5.362], [9.51, 10.404, 9.545], [3.997, 9.069, 9.494], [4.996, 4.43, 7.32], [0.927, 7.597, 6.406], [10.43, 6.188, 8.935], [4.338, 2.184, 3.223], [4.008, 0.021, 1.306], [5.734, 10.515, 6.162], [5.58, 7.817, 7.314], [7.113, 1.955, 1.685], [5.036, 8.151, 3.928], [6.628, 6.175, 2.488], [1.379, 0.976, 10.177], [0.345, 3.645, 9.089], [8.885, 8.212, 7.703], [0.398, 7.604, 0.731], [2.772, 3.305, 8.753], [1.2, 1.649, 3.609], [1.437, 7.298, 3.366], [3.156, 9.506, 6.698], [3.276, 7.794, 1.107], [6.326, 9.33, 1.276], [1.459, 4.203, 4.243], [8.437, 4.71, 0.091], [8.762, 0.503, 6.743], [0.372, 5.064, 1.903], [3.339, 10.505, 4.227], [9.381, 10.278, 2.141], [8.403, 7.528, 10.314], [8.661, 2.399, 9.45], [9.012, 7.319, 2.459], [5.93, 6.719, 10.216], [10.418, 2.478, 1.232], [4.421, 0.848, 8.954], [1.486, 4.797, 6.76], [7.397, 5.3, 8.289], [3.041, 6.654, 8.477], [6.349, 3.029, 5.009]], "Sn": [[1.988, 6.291, 1.609], [9.982, 8.257, 9.438], [4.715, 2.744, 8.498], [10.61, 3.411, 3.079], [9.141, 4.392, 8.8], [8.177, 6.018, 3.766], [9.69, 8.099, 5.893], [1.603, 5.276, 8.694], [2.659, 0.813, 2.538], [1.553, 2.94, 10.555], [1.369, 6.049, 5.122], [5.127, 1.372, 4.923], [4.871, 9.798, 7.808], [6.901, 4.13, 6.608], [7.926, 0.826, 8.518], [10.617, 8.582, 2.55]], "Zn": [[2.425, 9.588, 0.052], [7.127, 7.35, 8.651], [9.781, 2.121, 6.241], [3.076, 3.679, 3.232], [7.583, 10.348, 5.438], [2.167, 8.242, 7.739], [10.228, 0.484, 3.824], [2.321, 0.476, 5.829], [6.461, 4.905, 10.229], [4.624, 8.954, 2.207], [7.041, 7.531, 1.097], [9.559, 6.075, 0.925], [6.238, 7.757, 5.484], [5.186, 2.397, 1.38], [0.587, 0.403, 8.508], [7.59, 2.56, 3.579], [10.391, 0.489, 0.655], [4.312, 6.199, 7.004], [4.139, 7.204, 10.064], [4.9, 6.321, 3.296], [2.094, 2.985, 6.817], [7.423, 10.614, 2.173], [3.406, 8.564, 4.919], [8.482, 2.855, 0.719], [5.332, 10.308, 10.481]]}}, "structure_relaxed_by_dft": {"cubic_cell_side_angstrom": 10.6, "positions_angstrom": {"O": [[6.863, 5.792, 5.325], [10.532, 9.342, 4.489], [6.638, 9.935, 8.909], [8.661, 4.217, 3.055], [3.697, 1.955, 6.265], [6.549, 2.283, 7.667], [8.921, 3.75, 6.811], [3.526, 5.321, 2.513], [9.381, 2.143, 4.281], [7.932, 8.438, 4.948], [5.339, 3.331, 10.283], [2.748, 2.589, 1.45], [2.169, 5.012, 10.586], [1.107, 9.107, 9.023], [9.814, 6.244, 4.975], [0.891, 1.359, 6.807], [1.346, 9.978, 1.77], [6.778, 0.614, 3.917], [3.338, 6.545, 5.309], [9.466, 10.373, 9.531], [3.975, 9.03, 9.461], [4.972, 4.408, 7.276], [0.944, 7.573, 6.384], [10.395, 6.169, 8.903], [4.317, 2.163, 3.233], [4.0, 0.023, 1.301], [5.737, 10.467, 6.15], [5.556, 7.787, 7.293], [7.057, 1.944, 1.659], [5.024, 8.144, 3.922], [6.588, 6.15, 2.491], [1.394, 0.96, 10.128], [0.336, 3.624, 9.059], [8.857, 8.19, 7.681], [0.405, 7.58, 0.726], [2.758, 3.289, 8.721], [1.184, 1.653, 3.589], [1.441, 7.285, 3.366], [3.151, 9.463, 6.672], [3.263, 7.775, 1.112], [6.311, 9.294, 1.275], [1.449, 4.184, 4.232], [8.406, 4.692, 0.091], [8.768, 0.474, 6.721], [0.372, 5.053, 1.906], [3.32, 10.467, 4.228], [9.343, 10.246, 2.145], [8.372, 7.496, 10.289], [8.624, 2.392, 9.405], [8.99, 7.303, 2.456], [5.902, 6.694, 10.182], [10.389, 2.472, 1.216], [4.422, 0.836, 8.936], [1.48, 4.783, 6.733], [7.363, 5.291, 8.252], [3.04, 6.611, 8.451], [6.31, 3.041, 4.976]], "Sn": [[1.99, 6.271, 1.608], [9.948, 8.228, 9.418], [4.694, 2.724, 8.439], [10.567, 3.404, 3.066], [9.105, 4.385, 8.768], [8.142, 6.017, 3.759], [9.671, 8.079, 5.882], [1.597, 5.25, 8.664], [2.65, 0.803, 2.54], [1.562, 2.922, 10.513], [1.365, 6.026, 5.099], [5.119, 1.363, 4.921], [4.855, 9.756, 7.785], [6.88, 4.125, 6.576], [7.892, 0.815, 8.476], [10.587, 8.566, 2.542]], "Zn": [[2.416, 9.607, 0.022], [7.092, 7.347, 8.628], [9.743, 2.121, 6.212], [3.075, 3.659, 3.236], [7.579, 10.306, 5.407], [2.176, 8.207, 7.731], [10.176, 0.491, 3.823], [2.303, 0.457, 5.825], [6.435, 4.887, 10.19], [4.607, 8.903, 2.19], [7.006, 7.493, 1.1], [9.52, 6.056, 0.923], [6.211, 7.761, 5.469], [5.12, 2.37, 1.346], [0.558, 0.408, 8.469], [7.543, 2.575, 3.54], [10.348, 0.495, 0.654], [4.309, 6.178, 6.975], [4.112, 7.167, 10.04], [4.875, 6.28, 3.364], [2.088, 2.977, 6.772], [7.392, 10.584, 2.166], [3.379, 8.524, 4.895], [8.439, 2.839, 0.711], [5.331, 10.269, 10.452]]}}, "run_times": ["r²SCAN response to a field in our DFT code, 4 runs (98 atoms): 26 to 34 s each on one H100."]}